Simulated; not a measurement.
{"formula": "Cs2Pt(CN)4", "space_group": "Imma", "property": "spin–orbit splittings at the band edges", "method": {"name": "r²SCAN with spin–orbit coupling", "program": "dft", "known_error": "In our tests on 11 semiconductors with no atom heavier than tellurium, r²SCAN's split-off energies were typically 5% under the measured ones (in Carrier and Wei, arXiv:cond-mat/0403409), while its gaps are usually too narrow, and its spin splittings have had only one test against measurement (Sakano et al., arXiv:1205.3005)."}, "notes": ["The bands, and so the gap, were made self-consistent with spin–orbit coupling, with no atom moved.", "The crystal has an inversion, which with time reversal keeps every level twofold, so no band's spins are split.", "Coordinates of k are in the reciprocal axes of the conventional cell.", "The remaining notes are on the crystal's structure and ground state.", "The gap in r²SCAN is typically 20 to 30% too narrow, by our tests.", "With spin–orbit coupling a gap in r²SCAN is usually too narrow, so it needn't be nearer the real one than the gap without."], "structure": {"cell": {"a": 7.956, "b": 11.516, "c": 11.478}, "sites": [["Cs", "4a", 0, 0, 0], ["Cs", "4e", 0, 0.25, 0.7161], ["Pt", "4c", 0.25, 0.25, 0.25], ["C", "8g", 0.25, 0.0779, 0.25], ["C", "8i", 0.2336, 0.25, 0.078], ["N", "8g", 0.25, 0.5232, 0.25], ["N", "8i", 0.2162, 0.25, 0.9773]], "relaxed_in": "r²SCAN", "starting_structure": "a guess, made by putting other elements into another crystal's structure, and relaxing or resizing it with learned potentials"}, "values": {"r²SCAN_gap_without_the_coupling_eV": 3.09, "r²SCAN_gap_with_the_coupling_eV": 2.87, "valence_top_at": "zone-boundary point k = (0, 1, 0)", "conduction_bottom_at": "zone-boundary point k = (0, 1, 0)", "valence_spin_splitting_meV": 0, "valence_spin_splitting_coefficient_α_eV_Å": 0, "conduction_spin_splitting_meV": 0, "conduction_spin_splitting_coefficient_α_eV_Å": 0}, "ground_state": {"method": "r²SCAN", "program": "dft", "energy_above_hull_meV_per_atom": 0, "magnetic_order": "none"}, "notes_on_the_results": {"notes": ["Without the coupling, neither edge is a threefold level that lies clear of the other bands, so no split-off energy is given."]}, "run_times": {"this_property": ["r²SCAN+SOC single point with band energies (22 atoms, 3×3×3 k-mesh, with a search for the band edges over many further k-points): 26 s on 16 vCPUs (Intel Xeon)."]}}